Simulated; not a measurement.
{"formula": "MgNi2Sn4", "space_group": "R-3m", "property": "Mössbauer parameters", "of": {"nucleus": "119Sn"}, "method": {"name": "r²SCAN", "program": "dft", "known_error": "In our tests its isomer shifts missed 27 measured ones by 0.12 mm/s on average, and its splittings were typically a quarter off, and too large for tin(II)."}, "notes": ["The parameters are for atoms at rest. Velocities are for the γ ray of 23.87 keV. The splitting has the sign of eQVzz, for the excited level's tabulated quadrupole moment Q of −132 mb (Stone, IAEA, INDC(NDS)-0833, 2021). A site's number counts its element's sites in the structure's order.", "The isomer shift is against CaSnO₃ or SnO₂, from the density at the nucleus by a straight line that is fitted to the measured shifts of 27 sites. How well it ranks similar crystals hasn't been tested.", "Spin–orbit coupling is left out, which can move the gradients at and beside Sn. In our tests it moved some heavy elements' by next to nothing, and Bi's in Bi₂Se₃ by over half.", "The remaining notes are on the crystal's structure and ground state.", "r²SCAN puts grey tin, the reference for Sn, about 0.1 eV per atom too far below white tin, the metal (against the real difference in Mehl et al., arXiv:2010.07168). So a metal's formation energy can be about 0.1 eV too high for each Sn atom, as our fit to measured intermetallics also finds, with a wide scatter. That changes its energy above the hull only where elemental Sn is a competing phase."], "structure": {"cell": {"a": 4.278, "c": 27.165}, "sites": [["Mg", "3a", 0, 0, 0], ["Ni", "6c", 0, 0, 0.1012], ["Sn", "6c", 0, 0, 0.201], ["Sn", "6c", 0, 0, 0.3962]], "relaxed_in": "r²SCAN", "starting_structure": "a calculated one from the Open Quantum Materials Database"}, "values": {"sites": {"Sn1": {"isomer_shift_mm_per_s": 1.79, "quadrupole_splitting_mm_per_s": -0.43, "Vzz_1e21_V_per_m2": 5.13, "asymmetry": 0, "Vzz_axis": "along c (towards a neighbouring Ni)"}, "Sn2": {"isomer_shift_mm_per_s": 2.03, "quadrupole_splitting_mm_per_s": -0.42, "Vzz_1e21_V_per_m2": 5.09, "asymmetry": 0, "Vzz_axis": "along c"}}, "mean_isomer_shift_mm_per_s": 1.91}, "ground_state": {"method": "r²SCAN", "program": "dft", "energy_above_hull_meV_per_atom": 4, "magnetic_order": "none"}, "notes_on_the_results": {"notes": ["By Löwdin's projections, Sn1's valence shell holds 1.42 s and 2.69 p electrons, of which the p orbital along the axis of Vzz holds 0.87 electrons, and the two across it 0.91 each on average; Sn2's valence shell holds 1.60 s and 3.10 p electrons, of which the p orbital along the axis of Vzz holds 1.03 electrons, and the two across it 1.03 each on average. These counts move charge from anions to cations, so they compare only between sites with like neighbours, and to about 0.03 electron. In our tests an imbalance of under 0.2 electron followed the gradient poorly. In a few test crystals an s electron was worth about +3.6 mm/s of shift, and a p electron −0.4."]}, "run_times": {"this_property": ["r²SCAN single point with electric field gradients (7 atoms, 3,200 k-points): 13 s on 16 vCPUs (AMD EPYC).", "r²SCAN single point with electric field gradients (7 atoms, 1,350 k-points): 19 s on 4 vCPUs (AMD EPYC).", "r²SCAN single point (7 atoms, 722 k-points): 17 s on 4 vCPUs (AMD EPYC).", "Together these used 5.9 vCPU-minutes."]}}